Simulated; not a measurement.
{"formula": "SrCu2Se2", "space_group": "I4/mmm", "property": "electric field gradients and quadrupole couplings", "method": {"name": "r²SCAN", "program": "dft", "known_error": "In our tests on 74 crystals, 83 quadrupole couplings of various elements lay typically 10% from the measured ones, and within 25% four times in five, though small ones can be far off."}, "notes": ["The gradients are for atoms at rest. Vzz is the tensor's principal value of largest size. A coupling is the size of eQVzz/h, for the isotope's tabulated quadrupole moment Q (Stone, IAEA, INDC(NDS)-0833, 2021).", "The remaining notes are on the crystal's structure and ground state.", "r²SCAN puts Cu's and Ag's filled d levels too high, so such a compound's gap is typically 0.6 to 1.1 eV too narrow, and can close."], "caution": "The crystal's structure or ground state is in some doubt; see the notes after the results.", "structure": {"cell": {"a": 3.912, "c": 13.149}, "sites": [["Sr", "2a", 0, 0, 0], ["Cu", "4d", 0, 0.5, 0.25], ["Se", "4e", 0, 0, 0.3688]], "relaxed_in": "r²SCAN", "starting_structure": "a calculated one from the Open Quantum Materials Database"}, "values": {"sites": {"Sr": {"Vzz_1e21_V_per_m2": -0.067, "asymmetry": 0.0, "isotope": "87Sr", "quadrupole_coupling_size_MHz": 0.495, "highest_NQR_line_MHz": 0.083}, "Cu": {"Vzz_1e21_V_per_m2": -0.22, "asymmetry": 0.0, "Vzz_axis": "along c", "isotope": "63Cu", "quadrupole_coupling_size_MHz": 1.17, "highest_NQR_line_MHz": 0.584}, "Se": {"Vzz_1e21_V_per_m2": 3.55, "asymmetry": 0.0}}}, "ground_state": {"method": "r²SCAN", "program": "dft", "energy_above_hull_meV_per_atom": 87, "magnetic_order": "none"}, "notes_on_the_results": {"notes": ["By Löwdin's projections, Cu's d orbitals hold 9.85 electrons, and dxy + dx²−y² − (dxz + dyz)/2 − dz² is 0.00, with z along the axis of Vzz. These counts move charge from anions to cations, so they compare only between sites with like neighbours, and to about 0.03 electron. A positive imbalance makes Vzz more positive, but uneven p orbitals, which aren't counted, often outweigh it.", "The remaining notes are on the crystal's structure and ground state.", "Another structure of this formula, one built by analogy in space group Pnma, lies 51 meV per atom below the crystal."]}, "run_times": {"this_property": ["r²SCAN single point with electric field gradients (5 atoms, 400 k-points): 8 s on 4 vCPUs (Intel Xeon).", "r²SCAN single point (5 atoms, 400 k-points): 11 s on 4 vCPUs (Intel Xeon).", "Together these used 76 vCPU-seconds."]}}